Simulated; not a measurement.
{"formula": "Rb2CuAmCl6", "space_group": "C2/m", "property": "plasma frequency and Fermi velocity", "method": {"name": "r²SCAN+rVV10", "program": "The DFT code and BoltzTraP2 26.3.1", "known_error": "In our tests on 28 metals, its plasma frequencies missed the measured ones by 13% in the median and were mostly too high, most of all in the magnets Fe and FeSn, at 1.7 and 2.6 times the measured."}, "notes": ["BoltzTraP2 interpolated the bands from 820 irreducible k-points. The sums over the Fermi surface are at 300 K, without spin–orbit coupling. The plasma frequency is Drude's, unscreened. All electrons are taken to have one mean free path λ, which isn't calculated. Correlations that make electrons heavier are left out.", "In reality an actinide's 5f bands are much changed by spin–orbit coupling and by correlation, which are left out, so these figures are only a rough guide wherever those bands reach the Fermi level.", "These are the figures of the magnetic order that is given, and can change much with that order.", "The remaining notes are on the crystal's structure and ground state.", "Nearly all the compounds of Am from which the hull is built are copies of like elements' compounds, so a missing competing phase is likelier than usual.", "r²SCAN binds monovalent Cu in halides too weakly against divalent Cu and the metal, by 0.3 to 0.5 eV for each Cu atom in our tests against measurement. So it makes the real CuCl, CuBr and CuI unstable, and halides with less Cu too stable.", "A partly filled 5f shell has several states in r²SCAN, and a calculation can end in one that is up to 0.1 eV per atom above the lowest, with another gap and another ranking of the magnetic orders. An order of the 5f electrons can distort a crystal far more here than it really does: in our tests it strained a cubic one by 3.5%. In our tests against measurement, r²SCAN bound trivalent americium too weakly, by about 0.8 eV for each Am atom, and tetravalent by 0.4. So it can make americium divalent where it really isn't.", "The ground state's moments on americium are the spins alone, without the orbital moments that spin–orbit coupling brings. In trivalent americium, the usual kind, the orbital moment cancels the spin, so americium may really have no moment.", "r²SCAN puts the filled 5f levels of americium too high and the empty ones too low, which can close a gap.", "Without a U, r²SCAN+rVV10 can turn an insulating oxide or halide with moments into a metal.", "r²SCAN+rVV10 can give a metal moments that are too large, or that the real one lacks, and can choose the wrong order."], "caution": "The crystal's structure or ground state is in some doubt; see the notes after the results.", "values": {"plasma_frequency_eV": 0.7, "rms_fermi_velocity_1e5_m_per_s": 1.14, "resistivity_times_mean_free_path_1e-16_ohm_m2": 138, "lowest_plasma_frequency_eV": 0.23, "highest_plasma_frequency_eV": 0.86, "resistivity_times_mean_free_path_along_best_axis_1e-16_ohm_m2": 93.7, "resistivity_times_mean_free_path_along_worst_axis_1e-16_ohm_m2": 468}, "structure": {"cell": {"a": 12.617, "b": 7.195, "c": 7.242, "beta": 123.28}, "sites": [["Rb", "4i", 0.2552, 0, 0.7651], ["Cu", "2a", 0, 0, 0], ["Am", "2d", 0, 0.5, 0.5], ["Cl", "4i", 0.244, 0, 0.2966], ["Cl", "8j", 0.0295, 0.2366, 0.7933]], "relaxed_in": "r²SCAN+rVV10", "starting_structure": "a guess, made by putting other elements into another crystal's structure, with its cell estimated from like compounds, by learned potentials and a fit to DFT's volumes"}, "ground_state": {"method": "r²SCAN+rVV10", "program": "dft", "energy_above_hull_meV_per_atom": 52, "magnetic_order": "antiferromagnetic", "kind_of_order_is_decided_in_this_method": false}, "notes_on_the_results": {"notes": ["The plasma frequency is 0.86 eV along c, 0.83 along b and 0.23 normal to the bc plane, with a root mean square of 0.70. On their own k-mesh, these sums have 0.40 states per eV and atom at the Fermi level.", "The resistivity times λ is 93.7 × 10⁻¹⁶ Ω m² along c, 113 along b and 468 normal to the bc plane, with a harmonic mean of 138.", "The remaining notes are on the crystal's structure and ground state.", "The crystal's relaxation began in space group Fm-3m with 10 atoms in the primitive cell, and didn't keep that symmetry.", "The magnetic order is undecided, since the states that were compared may fill their orbitals differently.", "Against the structure on which the magnetic orders were first compared, the lowest one's relaxation strains the crystal by up to 2.4% and shifts atoms by up to 0.41 Å."]}, "run_times": {"this_property": ["r²SCAN+rVV10 single point with band energies, 8 runs (20 atoms, 168 k-points, spin-polarised): from 5.2 min to 11 min (both of those: bands at 320 k-points) on 16 vCPUs (Intel Xeon), summing to 57 min.", "BoltzTraP2, band interpolation and Boltzmann transport, 4 runs (20 atoms, 8 bands): from 2 s (48 irreducible k-points) to 4 s (820 irreducible k-points) on 4 vCPUs (Intel Xeon), summing to 10 s.", "Together these used 15 vCPU-hours."]}}